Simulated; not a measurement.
{"formula": "Sc2(SeO3)3·3H2O", "space_group": "R3c", "property": "refractive index and optical absorption", "method": {"name": "r²SCAN by independent particles, moved to HSE06's gap, without excitons, local fields, phonons or spin–orbit coupling", "program": "dft", "known_error": "In our tests on 54 crystals with direct gaps over 1.2 eV, it missed the refractive index measured below the gap by 3% on average, while Abbe numbers were about a quarter too high, and absorption near the edge was often only half the measured."}, "notes": ["The onsets share the error of HSE06's gap. In our tests on 19 crystals other than halides to which it gave over 6 eV, HSE06 missed the measured gap, mostly an edge of absorption, by 0.65 eV on average, and was usually too narrow.", "Coordinates of k are in the reciprocal axes of the conventional cell.", "The remaining notes are on the crystal's structure and ground state.", "The gap in r²SCAN is typically 20 to 30% too narrow, by our tests."], "values": {"refractive_index_at_long_wavelengths": 1.73, "electronic_permittivity": 3.0, "refractive_index_at_589_nm": 1.76, "refractive_index_at_589_nm_by_polarisation": {"across c": 1.73, "along c": 1.81}, "birefringence_at_long_wavelengths": 0.073, "birefringence_at_589_nm": 0.078, "abbe_number": 41, "onset_of_direct_absorption_at_1_per_μm_eV": 6.32, "onset_above_band_gap_eV": 0.01, "onset_of_direct_absorption_at_10_per_μm_eV": 6.39, "direct_absorption_at_589_nm_per_μm": 0, "efficiency_of_an_ideal_solar_cell_0.5_μm_thick_by_direct_absorption_percent": 0.0}, "structure": {"cell": {"a": 9.664, "c": 20.813}, "sites": [["Sc", "6a", 0, 0, 0], ["Sc", "6a", 0, 0, 0.2358], ["H", "18b", 0.0307, 0.4457, 0.1075], ["H", "18b", 0.1199, 0.2038, 0.3912], ["Se", "18b", 0.1636, 0.3871, 0.2835], ["O", "18b", 0.0641, 0.1955, 0.4311], ["O", "18b", 0.05, 0.2058, 0.7898], ["O", "18b", 0.1845, 0.4694, 0.7187], ["O", "18b", 0.182, 0.4759, 0.8446]], "relaxed_in": "r²SCAN", "starting_structure": "a measured one from the Crystallography Open Database"}, "ground_state": {"method": "r²SCAN", "program": "dft", "energy_above_hull_meV_per_atom": 0, "magnetic_order": "none"}, "notes_on_the_results": {"notes": ["Every transition is moved up by 1.22 eV, which makes the least direct gap 6.32 eV, as in HSE06. That is also its band gap, to within 0.02 eV.", "The transition across r²SCAN's least direct gap, at the zone-boundary point k = (0, 0.5, 1), is weak: its Kane energy 2|p|²/m is 0.08 eV, as a mean over polarisations (0.09 across c and 0.06 along c). The first transition at that point whose mean Kane energy is 1 eV or more lies 0.36 eV higher. But absorption is strong just above that gap, so the transition across the least direct gap doesn't describe the edge.", "The polarisations' onsets lie close together: their spread, from where one reaches 1 per μm to where all do, is 0.02 eV.", "Up to 13 eV, the mean ε₂, smoothed by 0.1 eV, has peaks of 3.1 at 6.9 eV and 3.6 at 8.4 eV."]}, "run_times": {"this_property": ["HSE06 single point with band energies (46 atoms, 16 k-points, bands at 3 k-points): 79 s on 16 vCPUs (AMD EPYC).", "r²SCAN single point with independent-particle optics (46 atoms, 50 k-points, 294 bands, k·p interpolation between the k-points): 61 s on 16 vCPUs (AMD EPYC).", "r²SCAN single point with independent-particle optics (46 atoms, 50 k-points, 1 k-point for the optics, 102 empty bands): 22 s on 16 vCPUs (AMD EPYC).", "Together these used 43 vCPU-minutes."]}}